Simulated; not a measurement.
{"material": "amorphous SiO₂/largely crystalline HfO₂ with an oxide layer of 75% Ti and 25% Bi", "family": "dipole layers between amorphous silica and largely crystalline hafnia", "design": {"dopant": "Ti", "codopant": "Bi", "share": 25}, "added_cations_1e14_per_cm2": {"Bi": 1.81, "Ti": 5.44}, "method": "Learned potentials made this structure. NEP89 quenched the two films, and PET-MAD relaxed them, and then, with every mass set to 25 u, melted the middle of the stack at 5000 K, held it at 3200 K for 4.5 ps, cooled it to 1400 K in 9 ps and then to 100 K, and relaxed it. r²SCAN at 500 eV (PAW, Γ point, dipole correction) then relaxed it for up to 12 steps, towards 0.12 eV/Å. Atoms tagged 0 stayed where the potentials put them, and those tagged 2 moved as one body. The undoped stacks' and crystalline oxides' values were calculated beforehand in the DFT code, with the same PAW files. A threshold shift is the vacuum step of a blank, which is the same stack with a layer of HfO₂, less this stack's.", "check_against_measurements": "This method missed its check: for six elements, differences between mean shifts were 0.32 V off, where 0.25 was allowed and predicting no change gives 0.44. That supports a large change's direction, and not its size. The other quantities are unchecked. No measured shift was compared for Bi. Measured with Ti alone, in other stacks: about +0.25 V for 1 nm of its oxide (Maeng et al., Applied Physics Letters 96, 082905, 2010).", "limits": "There is no silicon channel, gate metal or fixed charge, and the layer was put at the interface by hand. The potentials have no explicit long-range electrostatics. PET-MAD's energies favour large dipoles more than r²SCAN's do, so it probably exaggerates differences between layers. The slab's free faces can set its gap. The melt's height is fixed by an assumed volume for each oxide, which the added thickness mostly repeats.", "note": "This is one small glass. Its step scatters from glass to glass by 0.6 to 1.2 V, depending on the layer, so only the mean of many is a prediction. A state's shares are as the DFT code divides it among the atoms, and another division would give other shares.", "zero_of_the_shifts": "The blank only adds HfO₂ to HfO₂, which should shift nothing, yet its vacuum step lies 0.26 ± 0.05 V from that of the stack with no layer, for an unknown cause. So the zero of these shifts is unsure by about that much, and those from the blank were mostly more negative than the measured ones.", "threshold_shift_of_all_cells_V": {"mean": -0.28, "standard_error": 0.057, "cells": 126, "mean_from_the_stack_with_no_layer": -0.018}, "r2SCAN": {"vacuum_step_hafnia_less_silica_eV": -1.51, "slab_gap_eV": 3.168, "highest_filled_state_shares": {"O": 0.94, "Si": 0.02, "Hf": 0.01, "Bi": 0.01, "Ti": 0.02}, "lowest_empty_state_shares": {"O": 0.2, "Si": 0.0, "Hf": 0.02, "Bi": 0.01, "Ti": 0.77}, "threshold_shift_V": 0.534, "largest_force_left_eV_per_angstrom": 0.069, "dopants": {"Bi": {"effective_coordination_number": 2.95, "oxygen_bond_angstrom": 2.111, "share_of_its_oxygens_on_Si": 0.33, "share_of_its_oxygens_on_Hf": 0.17}, "Ti": {"effective_coordination_number": 4.3, "oxygen_bond_angstrom": 1.857, "share_of_its_oxygens_on_Si": 0.22, "share_of_its_oxygens_on_Hf": 0.52}}, "Si_O_Si_bridges": 44, "oxygens_on_one_Si": 8, "O_O_bonds": 0}, "structure_from_the_learned_potentials": {"cell_angstrom": [10.5, 10.5, 29.0], "elements": "O O O O O O Si O Si Si Si O O O O O Si Si Si O O O O O O Si Si Si O O O Si O O O O Si O O O O Si O O O O Si Si O O Si Si O O Si O O O O O Si Si Si Si O O O Si O O O Si O O Hf O O Hf O Hf O O O Hf O Hf O O O O Hf O Hf Hf Hf Hf O O O O O O Hf O O O Hf O Hf O O O O Hf O O Hf Hf O O O Hf O O Hf O Hf O O O Hf Hf O O O Hf Hf O O O O Hf O O O Bi Ti O O Ti O O O Bi O Ti O O Ti O O O O O Ti O Ti", "tags": "10111001101101000101001001100010000101111001000010001111001111100101010121112212222122111221211121121122211112112222121221122112211122122111222111111111111111111111111", "positions_angstrom": [[7.971, 2.66, 9.702], [5.072, 6.774, 6.385], [5.706, 5.739, 9.67], [8.239, 4.287, 11.697], [5.756, 8.23, 16.789], [7.881, 7.636, 6.048], [1.552, 8.604, 6.39], [5.574, 8.42, 10.343], [4.122, 5.371, 9.723], [4.148, 9.952, 6.223], [7.402, 0.167, 11.504], [3.583, 6.54, 10.713], [2.979, 3.093, 6.292], [2.076, 2.043, 11.508], [3.766, 5.393, 8.115], [9.77, 1.144, 8.48], [4.413, 2.364, 6.524], [7.091, 7.223, 16.649], [8.202, 1.289, 8.884], [3.639, 3.957, 10.388], [1.189, 4.68, 7.874], [5.832, 3.13, 6.216], [10.074, 2.212, 11.178], [2.469, 7.542, 7.255], [9.342, 5.638, 5.327], [0.953, 6.194, 11.422], [4.726, 9.637, 11.019], [9.357, 4.074, 5.774], [6.7, 7.83, 8.24], [0.802, 9.751, 7.254], [1.073, 6.554, 9.82], [0.252, 5.694, 8.735], [4.373, 0.968, 5.676], [9.897, 6.681, 7.735], [2.63, 5.498, 5.792], [7.769, 6.803, 10.522], [3.447, 0.871, 8.677], [7.744, 1.668, 12.115], [0.707, 10.442, 10.14], [3.399, 3.858, 13.075], [9.896, 6.312, 11.865], [7.42, 2.819, 6.496], [1.883, 1.278, 8.494], [1.401, 4.643, 11.606], [0.444, 3.66, 5.686], [4.423, 2.023, 8.112], [1.805, 4.212, 6.417], [0.62, 0.262, 8.493], [7.23, 6.503, 15.221], [3.784, 10.035, 7.816], [9.432, 7.019, 6.195], [6.34, 7.835, 6.662], [5.841, 10.461, 11.871], [9.585, 4.976, 9.622], [6.422, 7.2, 9.702], [8.341, 9.505, 12.1], [8.34, 2.939, 5.088], [7.462, 1.465, 7.429], [4.764, 4.969, 15.729], [3.925, 0.258, 10.138], [2.642, 3.585, 11.672], [8.8, 5.615, 10.899], [3.392, 7.272, 12.18], [3.541, 6.37, 6.84], [8.438, 3.956, 7.172], [7.634, 0.133, 9.865], [2.795, 9.296, 5.518], [8.561, 2.762, 11.206], [5.598, 9.187, 6.098], [8.6, 0.178, 14.502], [0.24, 7.899, 5.651], [0.738, 1.073, 11.378], [7.742, 3.116, 21.894], [6.324, 1.468, 19.977], [0.994, 2.52, 15.878], [5.001, 0.897, 16.465], [7.742, 10.117, 21.895], [3.903, 1.362, 22.391], [9.45, 6.586, 18.684], [1.238, 6.611, 23.486], [7.786, 1.364, 23.852], [10.27, 6.613, 22.093], [10.269, 3.113, 22.095], [7.425, 3.177, 19.818], [2.533, 4.862, 23.863], [1.238, 3.111, 23.487], [10.223, 2.711, 14.332], [1.129, 8.202, 19.659], [3.323, 9.018, 15.507], [7.785, 4.863, 23.85], [6.493, 3.11, 23.481], [3.653, 8.451, 20.269], [9.156, 4.862, 22.379], [2.275, 3.108, 19.686], [4.98, 4.858, 18.426], [7.333, 10.136, 19.846], [0.092, 1.361, 23.907], [1.233, 5.019, 19.497], [8.836, 3.169, 18.398], [5.346, 1.36, 23.912], [3.23, 9.737, 18.108], [5.668, 10.105, 18.637], [1.239, 10.11, 23.487], [0.091, 4.862, 23.909], [2.492, 6.615, 21.905], [10.262, 5.318, 16.42], [10.098, 4.734, 18.312], [6.301, 4.946, 19.988], [4.946, 1.546, 18.352], [10.268, 10.111, 22.096], [3.638, 3.219, 18.226], [3.568, 1.306, 20.043], [5.016, 10.111, 22.1], [6.492, 6.61, 23.48], [2.533, 1.365, 23.864], [5.345, 8.36, 23.912], [2.44, 6.658, 19.822], [9.156, 1.362, 22.379], [0.702, 10.237, 18.202], [2.491, 3.116, 21.904], [7.743, 6.615, 21.894], [7.717, 6.532, 19.785], [3.892, 6.706, 18.37], [2.533, 8.364, 23.861], [3.905, 8.361, 22.39], [9.655, 1.652, 16.562], [9.858, 8.569, 18.319], [5.345, 4.861, 23.912], [7.785, 8.363, 23.849], [8.872, 4.808, 20.283], [2.115, 10.123, 19.785], [9.97, 1.397, 18.609], [0.091, 8.36, 23.909], [5.016, 3.111, 22.1], [8.644, 10.276, 18.355], [6.493, 10.11, 23.481], [9.156, 8.361, 22.379], [6.137, 3.184, 18.14], [8.809, 1.382, 20.3], [8.791, 8.454, 20.215], [5.017, 6.61, 22.098], [3.903, 4.861, 22.391], [2.491, 10.117, 21.905], [3.662, 4.835, 20.218], [0.899, 2.964, 17.982], [6.377, 4.819, 14.322], [2.077, 9.626, 16.604], [2.385, 3.798, 15.547], [10.068, 8.07, 14.27], [3.26, 5.038, 14.58], [4.113, 6.487, 13.372], [1.77, 0.723, 15.851], [0.818, 8.118, 16.773], [5.248, 9.767, 15.263], [6.295, 8.097, 19.784], [8.745, 1.964, 15.005], [1.837, 6.255, 14.855], [1.765, 7.252, 12.302], [4.863, 8.458, 18.686], [1.047, 1.433, 20.015], [8.421, 8.072, 16.938], [7.403, 3.166, 15.137], [3.762, 8.864, 12.063], [6.757, 6.139, 17.862], [9.596, 9.619, 13.436], [0.436, 0.17, 12.695], [0.32, 6.847, 15.472]]}, "structure_after_r2SCAN": {"cell_angstrom": [10.5, 10.5, 29.0], "elements": "O O O O O O Si O Si Si Si O O O O O Si Si Si O O O O O O Si Si Si O O O Si O O O O Si O O O O Si O O O O Si Si O O Si Si O O Si O O O O O Si Si Si Si O O O Si O O O Si O O Hf O O Hf O Hf O O O Hf O Hf O O O O Hf O Hf Hf Hf Hf O O O O O O Hf O O O Hf O Hf O O O O Hf O O Hf Hf O O O Hf O O Hf O Hf O O O Hf Hf O O O Hf Hf O O O O Hf O O O Bi Ti O O Ti O O O Bi O Ti O O Ti O O O O O Ti O Ti", "tags": "10111001101101000101001001100010000101111001000010001111001111100101010121112212222122111221211121121122211112112222121221122112211122122111222111111111111111111111111", "positions_angstrom": [[7.965, 2.665, 9.691], [5.072, 6.774, 6.385], [5.718, 5.765, 9.688], [8.242, 4.296, 11.685], [5.597, 8.476, 16.626], [7.881, 7.636, 6.048], [1.552, 8.604, 6.39], [5.62, 8.448, 10.37], [4.133, 5.406, 9.716], [4.148, 9.952, 6.223], [7.41, 0.186, 11.492], [3.571, 6.617, 10.635], [2.979, 3.093, 6.292], [2.102, 2.076, 11.484], [3.766, 5.393, 8.115], [9.77, 1.144, 8.48], [4.413, 2.364, 6.524], [6.943, 7.479, 16.502], [8.202, 1.289, 8.884], [3.672, 4.0, 10.398], [1.189, 4.68, 7.874], [5.832, 3.13, 6.216], [10.102, 2.252, 11.122], [2.469, 7.542, 7.255], [9.342, 5.638, 5.327], [0.963, 6.206, 11.409], [4.749, 9.669, 11.011], [9.357, 4.074, 5.774], [6.7, 7.83, 8.24], [0.802, 9.751, 7.254], [1.069, 6.563, 9.808], [0.252, 5.694, 8.735], [4.373, 0.968, 5.676], [9.897, 6.681, 7.735], [2.63, 5.498, 5.792], [7.795, 6.816, 10.516], [3.447, 0.871, 8.677], [7.79, 1.678, 12.098], [0.719, 10.457, 10.14], [3.438, 3.883, 13.072], [9.912, 6.303, 11.863], [7.42, 2.819, 6.496], [1.883, 1.278, 8.494], [1.435, 4.671, 11.615], [0.444, 3.66, 5.686], [4.423, 2.023, 8.112], [1.805, 4.212, 6.417], [0.62, 0.262, 8.493], [7.117, 6.742, 15.087], [3.784, 10.035, 7.816], [9.432, 7.019, 6.195], [6.34, 7.835, 6.662], [5.847, 10.511, 11.87], [9.592, 4.97, 9.621], [6.444, 7.221, 9.712], [8.335, 9.512, 12.074], [8.34, 2.939, 5.088], [7.462, 1.465, 7.429], [4.754, 5.099, 15.652], [3.944, 0.278, 10.13], [2.676, 3.612, 11.673], [8.813, 5.62, 10.896], [3.393, 7.321, 12.114], [3.541, 6.37, 6.84], [8.438, 3.956, 7.172], [7.622, 0.137, 9.856], [2.795, 9.296, 5.518], [8.584, 2.782, 11.181], [5.598, 9.187, 6.098], [8.599, 0.262, 14.463], [0.24, 7.899, 5.651], [0.759, 1.114, 11.356], [7.571, 3.382, 21.749], [6.182, 1.723, 19.827], [0.862, 2.759, 15.762], [4.843, 1.155, 16.325], [7.57, 10.384, 21.75], [3.732, 1.629, 22.246], [9.317, 6.833, 18.512], [1.067, 6.878, 23.342], [7.614, 1.631, 23.707], [10.099, 6.88, 21.948], [10.098, 3.38, 21.95], [7.288, 3.436, 19.669], [2.361, 5.128, 23.718], [1.067, 3.378, 23.342], [10.147, 2.873, 14.173], [0.995, 8.447, 19.512], [3.194, 9.287, 15.331], [7.614, 5.13, 23.705], [6.321, 3.377, 23.336], [3.517, 8.707, 20.125], [8.984, 5.129, 22.234], [2.145, 3.361, 19.546], [4.858, 5.113, 18.273], [7.193, 10.39, 19.696], [-0.079, 1.628, 23.762], [1.107, 5.282, 19.351], [8.712, 3.425, 18.261], [5.175, 1.627, 23.768], [3.099, 9.958, 17.965], [5.535, 10.364, 18.487], [1.067, 10.377, 23.342], [-0.08, 5.13, 23.764], [2.321, 6.882, 21.76], [10.258, 5.484, 16.279], [9.978, 4.984, 18.188], [6.168, 5.209, 19.84], [4.818, 1.813, 18.207], [10.097, 10.378, 21.951], [3.515, 3.481, 18.099], [3.422, 1.554, 19.883], [4.845, 10.378, 21.955], [6.321, 6.877, 23.335], [2.362, 1.632, 23.719], [5.174, 8.627, 23.767], [2.314, 6.914, 19.675], [8.984, 1.629, 22.234], [0.568, 10.489, 18.064], [2.319, 3.383, 21.759], [7.572, 6.882, 21.749], [7.581, 6.792, 19.628], [3.768, 6.958, 18.221], [2.362, 8.631, 23.716], [3.734, 8.628, 22.245], [9.53, 1.91, 16.429], [9.721, 8.823, 18.163], [5.174, 5.128, 23.767], [7.613, 8.63, 23.704], [8.733, 5.075, 20.137], [1.97, 10.373, 19.641], [9.839, 1.65, 18.485], [-0.08, 8.627, 23.764], [4.845, 3.378, 21.955], [8.512, 10.545, 18.221], [6.321, 10.377, 23.336], [8.985, 8.628, 22.234], [6.018, 3.44, 17.994], [8.66, 1.647, 20.162], [8.648, 8.707, 20.061], [4.846, 6.877, 21.953], [3.732, 5.128, 22.246], [2.319, 10.384, 21.76], [3.52, 5.102, 20.081], [0.778, 3.202, 17.868], [6.336, 5.022, 14.183], [1.961, 9.864, 16.461], [2.304, 4.005, 15.501], [10.048, 8.127, 14.172], [3.255, 5.147, 14.529], [4.15, 6.52, 13.268], [1.65, 0.979, 15.746], [0.726, 8.345, 16.664], [5.124, 10.034, 15.119], [6.159, 8.355, 19.626], [8.67, 2.106, 14.837], [1.944, 6.484, 14.849], [1.773, 7.283, 12.268], [4.72, 8.716, 18.534], [0.906, 1.68, 19.896], [8.246, 8.353, 16.83], [7.327, 3.306, 14.94], [3.761, 8.912, 12.037], [6.619, 6.4, 17.716], [9.582, 9.7, 13.402], [0.44, 0.238, 12.683], [0.375, 7.005, 15.388]]}, "run_times": ["melt and quench of 2 cells with the learned potential PET-MAD, 64 runs (167 atoms): 2,158 to 6,281 s each on 4 vCPUs (AMD EPYC, Intel Xeon).", "r²SCAN relaxation, 128 runs (167 atoms): 103 to 1,185 s each on 16 vCPUs (AMD EPYC, Intel Xeon).", "HSE06 single point, 4 runs (167 atoms): 488 to 725 s each on 16 vCPUs (AMD EPYC, Intel Xeon)."]}